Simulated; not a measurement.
{"formula": "Sc5ZrAl3", "space_group": "P6_3/mcm", "property": "magnetic ground state among collinear orders", "method": {"name": "r²SCAN", "program": "dft", "known_error": "On metals with no moment on V to Ni or in an f shell in our tests, it told rightly whether a magnet has a net moment or is an antiferromagnet in 4 of 7, gave moments to 7 of 18 that have no magnetic order, and made weak magnets' moments several times too large. Its competing phases and elements may have used any of our builds. Put on one zero, their energies agreed within 0.13 meV per atom in nine of ten, but about one magnetic run in fifty ended in another state."}, "notes": ["The moments are spins alone, and a site's is that within a sphere whose radius is about 0.4 of its atom's shortest bond.", "A label such as Sc1 counts that element's sites, in the structure's order.", "The polarisation is averaged over about 0.1 eV.", "r²SCAN can give a metal moments that are too large, or that the real one lacks, and can choose the wrong order."], "caution": "Some of these results are doubtful; see the notes after them.", "values": {"magnetic_order": "ferrimagnetic", "kind_of_order_is_decided_in_this_method": true, "net_moment_μB_per_formula_unit": 1.0, "magnetisation_T": 0.061, "site_moments_μB": {"Sc1": [0.24, 0.19], "Sc2": 0.08, "Zr": [0.53, -0.56]}, "spin_polarisation_at_fermi_level_percent": 42, "list_of_orders": [{"order": "the ground state's order (spins opposed in all of the Zr–Zr pairs at 3.06 Å and half of the Sc1–Zr pairs at 4.89 Å)", "energy_meV_per_magnetic_atom": -25}, {"order": "spins opposed in all of the Zr–Zr pairs at 3.06 Å (no moment on Sc)", "energy_meV_per_magnetic_atom": -21}, {"order": "parallel spins (0.2 μB on Zr)", "energy_meV_per_magnetic_atom": 0}]}, "structure": {"cell": {"a": 8.466, "c": 6.135}, "sites": [["Sc", "4d", "1/3", "2/3", 0], ["Sc", "6g", 0.3312, 0, 0.25], ["Zr", "2b", 0, 0, 0], ["Al", "6g", 0.6658, 0, 0.25]], "relaxed_in": "r²SCAN", "starting_structure": "a calculated one from the Alexandria database"}, "ground_state": {"method": "r²SCAN", "program": "dft", "energy_above_hull_meV_per_atom": 9}, "notes_on_the_results": {"notes": ["By their coarse meshes of k-points, the list's energies can be several meV off.", "Spins are opposed in all of the Zr–Zr pairs at 3.07 Å.", "This is the lowest state found from 23 collinear starts. The list's distances and energies, per Zr, are from rougher runs with fewer k-points, on the structure relaxed from parallel spins. With the two compared states relaxed and with the full k-points, this state lies 32 meV per Zr below parallel spins. The list leaves out further states, from −12.1 up.", "In its magnetic order, a distortion shifts atoms by up to 0.02 Å, which is averaged out in the structure that is given."]}}